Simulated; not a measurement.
{"formula": "Nb5Rh6Sn", "space_group": "Cmmm", "property": "relaxed structure and formation energy", "method": {"name": "r²SCAN", "program": "dft", "known_error": "On alloys and other crystals with few anions or none in our tests, it missed measured formation enthalpies by 0.05 eV per atom and volumes by 1.5% on average. Its competing phases and elements may have used any of our builds. Put on one zero, their energies agreed within 0.13 meV per atom in nine of ten, but about one magnetic run in fifty ended in another state."}, "notes": ["A learned potential took the relaxation's first steps, and DFT finished it. No distortion of lower symmetry was looked for, except any that an order of spins or orbitals brings, so the crystal may be unstable against one.", "The values with spin–orbit coupling rest on a further run, with no atom moved and the spins started along c. All the others leave it out.", "The hull is built from a list of measured and predicted phases of these elements, in the same method. Most of those were relaxed by a learned potential and then loosely by DFT, which in a few left the potential's cell as it was.", "In our tests the cohesive energies of 22 transition metals missed by 0.4 eV per atom on average, and a compound carries its elements' errors in proportion.", "The states at the Fermi level are averaged over about 0.1 eV.", "A label such as Nb1 counts that element's sites, in the structure's order.", "The formation energy is relative to bcc Nb, fcc Rh and grey Sn.", "Our list of phases has no other structure of this formula, so none was compared.", "r²SCAN puts grey tin, the reference for Sn, about 0.1 eV per atom too far below white tin, the metal (against the real difference in Mehl et al., arXiv:2010.07168). So a metal's formation energy can be about 0.1 eV too high for each Sn atom, as our fit to measured intermetallics also finds, with a wide scatter. That changes its energy above the hull only where elemental Sn is a competing phase."], "caution": "Some of these results are doubtful; see the notes after them.", "values": {"formation_energy_eV_per_atom": -0.447, "energy_above_hull_meV_per_atom": 58, "cohesive_energy_eV_per_atom": 6.12, "band_gap_eV": 0.0, "states_at_fermi_level_per_eV_per_atom": 0.78, "unenhanced_sommerfeld_coefficient_mJ_per_K2_per_mol_of_atoms": 1.84, "density_g_per_cm3": 10.5, "volume_Å3_per_atom": 15.83, "magnetic_order": "antiferromagnetic", "kind_of_order_is_decided_in_this_method": false, "net_moment_μB_per_formula_unit": 0.0, "formation_energy_with_spin_orbit_eV_per_atom": -0.446, "band_gap_with_spin_orbit_eV": 0.0, "states_at_fermi_level_with_spin_orbit_per_eV_per_atom": 0.78, "dimensions_of_bonding": 3, "is_polar": false, "nearest_neighbours_Å": {"Nb–Rh": 2.76, "Rh–Sn": 2.78}, "neighbours": {"Nb1": "8 Rh (4 at 2.79 and 4 at 2.81 Å) and 4 Nb at 2.90 Å [cuboctahedron]", "Nb2": "8 Rh (2 at 2.76, 4 at 2.79 and 2 at 2.82 Å) and 4 Nb (2 at 2.84 and 2 at 2.90 Å) [cuboctahedron]", "Nb3": "8 Rh (2 at 2.76, 4 at 2.79 and 2 at 2.81 Å), 2 Nb at 2.84 Å and 2 Sn at 2.90 Å [cuboctahedron]", "Rh1": "2 Sn at 2.78 Å, 6 Nb (2 at 2.79, 2 at 2.81 and 2 at 2.82 Å) and 4 Rh at 2.89 Å [cuboctahedron]", "Rh2": "7 Nb (2 at 2.76, 4 at 2.79 and 1 at 2.81 Å), 1 Sn at 2.81 Å and 4 Rh (2 at 2.85 and 2 at 2.89 Å) [cuboctahedron]", "Sn": "8 Rh (4 at 2.78 and 4 at 2.81 Å) and 4 Nb at 2.90 Å [cuboctahedron]"}, "lowest_mixture_of_other_formulas": [{"formula": "NbRh3", "space_group": "P6_3/mmc", "share_of_atoms": 0.4, "formation_energy_eV_per_atom": -0.582, "structure_is_from": "the Materials Project"}, {"formula": "Nb2Rh", "space_group": "P4_2/mnm", "share_of_atoms": 0.35, "formation_energy_eV_per_atom": -0.365, "structure_is_from": "Alexandria"}, {"formula": "NbRhSn", "space_group": "F-43m", "share_of_atoms": 0.25, "formation_energy_eV_per_atom": -0.579}], "energy_above_that_mixture_meV_per_atom": 58}, "structure": {"cell": {"a": 4.055, "b": 12.263, "c": 7.64}, "sites": [["Nb", "2a", 0, 0, 0], ["Nb", "4i", 0, 0.3314, 0], ["Nb", "4j", 0, 0.3311, 0.5], ["Rh", "4l", 0, 0.5, 0.2508], ["Rh", "8n", 0, 0.1684, 0.25], ["Sn", "2d", 0, 0, 0.5]], "relaxed_in": "r²SCAN", "before_relaxation": {"source": "a calculated one from the Alexandria database", "space_group": "Cmmm", "cell": {"a": 4.081, "b": 12.331, "c": 7.732}, "sites": [["Nb", "2a", 0, 0, 0], ["Nb", "4i", 0, 0.3319, 0], ["Nb", "4j", 0, 0.3314, 0.5], ["Rh", "4l", 0, 0.5, 0.2503], ["Rh", "8n", 0, 0.1686, 0.2495], ["Sn", "2d", 0, 0, 0.5]]}}, "notes_on_the_results": {"notes": ["The magnetic order is undecided, since the lowest states are too close to rank with confidence. Only some starts reach its moments, and DFT often gives such a metal moments that the real one lacks, so this one's may not be real."]}, "run_times": {"relaxation_and_ground_state": ["The learned potential PET-MAD, first guess at the structure, which DFT may not use (12 atoms): 15 s on 4 vCPUs (AMD EPYC).", "r²SCAN single point, 6 runs (12 atoms): from 20 s to 60 s (both of those: 162 k-points, spin-polarised, light settings) on 4 vCPUs, summing to 2.9 min.", "r²SCAN single point, 15 runs: from 9 s (12 atoms, 480 k-points) to 69 s (24 atoms, 96 k-points, spin-polarised, light settings) on 16 vCPUs, summing to 9.3 min.", "r²SCAN relaxation, 6 runs: from 18 s (12 atoms, 480 k-points, 5 steps) to 79 s (24 atoms, 288 k-points, spin-polarised, 4 steps) on 16 vCPUs, summing to 5.0 min.", "r²SCAN single point with band energies (24 atoms, 288 k-points, bands at 119 k-points, spin-polarised): 2.4 min on 16 vCPUs (Intel Xeon).", "r²SCAN single point with density of states (24 atoms, 48 k-points, 384-point k-mesh for the density of states, spin-polarised): 36 s on 16 vCPUs (AMD EPYC).", "r²SCAN+SOC single point with density of states (24 atoms, 48 k-points, 384-point k-mesh for the density of states): 2.1 min on 16 vCPUs (AMD EPYC).", "Together these used 5.4 vCPU-hours."]}}